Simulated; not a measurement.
{"formula": "Sc4Ru2CuAl", "space_group": "R-3m", "property": "Bader charges", "method": {"name": "r²SCAN, with Bader's analysis of the density", "program": "our DFT code", "known_error": "In our tests on over 100 crystals, our DFT code's and VASP's mean charges of an element differed by 0.01 e in the median, and by about 0.3 e at most, in perchlorates, where our DFT code's match a calculation with all the electrons."}, "notes": ["A Bader charge is not an oxidation state: in a salt it's usually smaller, and in an alloy it also counts how the atoms share the space.", "Our own script averages the atoms' charges, and gives any maximum of the density on a bond between two like atoms of a non-metal or metalloid to those atoms.", "Electrons between the atoms, as in an electride, count as an atom's unless the density has a maximum there."], "values": {"mean_charges_e": {"Sc": 1.48, "Ru": -2.06, "Cu": -1.14, "Al": -0.65}, "mean_basin_volumes_Å3": {"Sc": 10.8, "Ru": 27.1, "Cu": 19.5, "Al": 20.0}}, "structure": {"cell": {"a": 4.595, "c": 22.483}, "sites": [["Sc", "6c", 0, 0, 0.1216], ["Sc", "6c", 0, 0, 0.3719], ["Ru", "6c", 0, 0, 0.2477], ["Cu", "3a", 0, 0, 0], ["Al", "3b", 0, 0, 0.5]], "relaxed_in": "r²SCAN", "starting_structure": "a calculated one from the Alexandria database"}, "ground_state": {"method": "r²SCAN", "program": "our DFT code", "energy_above_hull_meV_per_atom": 44, "magnetic_order": "none"}, "run_times": {"this_property": ["Our DFT code, r²SCAN single point with Bader charges (8 atoms, 864 k-points): 23 s on 4 vCPUs (AMD EPYC)."]}}